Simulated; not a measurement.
{"formula": "Y6Ag5Ga", "space_group": "Cmmm", "property": "orbital make-up of the electronic states", "method": {"name": "r²SCAN, with Löwdin's projections of the states", "program": "our DFT code", "known_error": "In our tests on 61 crystals, our DFT code and VASP agreed within 0.05 eV on a centre and 1 point on a share nine times in ten, but another choice of orbitals often changes a share by 10 to 60% of itself, and typically moves a centre by 0.1 eV, or by 0.3 for an early metal's d and 0.7 for a metal's p."}, "notes": ["Our DFT code projects the states on free atoms' orbitals, made orthogonal by Löwdin's method, and our own script averages over energy, so counts and shares are approximate.", "A shell's centre is the mean energy of the middle 80% of its filled states, over all its element's atoms, and its marks are the means around their 10% and 90% points. Its count includes its share of the bonds, so a formally empty shell has one too.", "Energies are from the Fermi level, and states are counted down to −12 eV, or −17 for Y 4d, Ga 4s and Ga 4p. A shell may have gaps between its marks, so its centre is a mean and needn't be a level. Weight in a distant band can pull a mark far out, and the centre too.", "Densities of states are of both spins, and are converged to about 5%, except beside narrow peaks and in dips. Those at the Fermi level are averaged over about 0.1 eV, so beside a steep edge they take in its tail.", "The rest of the states lies in shells that aren't named, such as most elements' outer s, or in no orbital, as between the atoms. Most metals' empty p shells aren't projected on, so their neighbours' counts and shares take in part of that weight.", "The d shell of Y is wide enough to take in part of the neighbours' states, so its weight in the filled states and at the Fermi level can be too high."], "structure": {"cell": {"a": 5.099, "b": 15.333, "c": 7.274}, "sites": [["Y", "4k", 0, 0, 0.2517], ["Y", "8n", 0, 0.3343, 0.2504], ["Ag", "2b", 0.5, 0, 0], ["Ag", "4i", 0, 0.1679, 0], ["Ag", "4j", 0, 0.1667, 0.5], ["Ga", "2c", 0.5, 0, 0.5]], "relaxed_in": "r²SCAN", "starting_structure": "a calculated one from the Alexandria database"}, "values": {"filled_shells": {"Y 4d": {"electrons_per_atom": 2.1, "centre_eV": -1.99, "lower_mark_eV": -5.3, "upper_mark_eV": -0.3}, "Ag 4d": {"electrons_per_atom": 9.7, "centre_eV": -5.26, "lower_mark_eV": -5.6, "upper_mark_eV": -4.8}, "Ga 4s": {"electrons_per_atom": 1.2, "centre_eV": -6.32, "lower_mark_eV": -7.1, "upper_mark_eV": -3.6}, "Ga 4p": {"electrons_per_atom": 2.7, "centre_eV": -1.83, "lower_mark_eV": -4.3, "upper_mark_eV": -0.4}}, "states_at_the_fermi_level_per_eV_per_atom": 0.56, "mean_states_per_eV_per_atom_in_ranges_from_the_fermi_level": {"−1.5 to 0 eV": 0.58, "−0.3 to 0 eV": 0.5, "0 to 0.3 eV": 0.69, "0 to 1.5 eV": 0.85}, "shares_at_the_fermi_level_percent": {"Y 4d": 65, "Ga 4p": 8, "Ag 4d": 4, "the rest": 23}, "states_at_the_fermi_level_per_eV_per_atom_of_its_element": {"Y 4d": 0.73, "Ag 4d": 0.051, "Ga 4s": 0.018, "Ga 4p": 0.55}}, "ground_state": {"method": "r²SCAN", "program": "our DFT code", "energy_above_hull_meV_per_atom": 9, "magnetic_order": "none"}, "notes_on_the_results": {"notes": ["Within 1.5 eV of the Fermi level the density of states, per eV and atom and averaged over about 0.1 eV, is highest (1.54) at +0.55 eV. It stays above half of that from +0.23 to +0.72 eV. Within 1.5 eV of the Fermi level it is lowest (0.17) at +0.90 eV."]}, "run_times": {"this_property": ["Our DFT code, r²SCAN single point with density of states (12 atoms, 320 k-points, 1,764-point k-mesh for the density of states): 57 s on 16 vCPUs (AMD EPYC)."]}}